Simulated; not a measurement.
{"formula": "RbAgAu2S2", "space_group": "C2/m", "property": "electric field gradients and quadrupole couplings", "method": {"name": "r²SCAN+rVV10", "program": "dft", "known_error": "These runs use's own PAW data, which differ from the ground state's."}, "notes": ["The gradients are for atoms at rest. Vzz is the tensor's principal value of largest size. A coupling is the size of eQVzz/h, for the isotope's tabulated quadrupole moment Q (Stone, IAEA, INDC(NDS)-0833, 2021).", "Spin–orbit coupling is left out, which can move the gradients at and beside Au. In our tests it moved some heavy elements' by next to nothing, and Bi's in Bi₂Se₃ by over half.", "The remaining notes are on the crystal's structure and ground state.", "r²SCAN+rVV10 puts Cu's and Ag's filled d levels too high, so such a compound's gap is typically 0.6 to 1.1 eV too narrow, and can close.", "With spin–orbit coupling a gap in r²SCAN+rVV10 is usually too narrow, so it needn't be nearer the real one than the gap without."], "values": {"sites": {"Rb": {"Vzz_1e21_V_per_m2": -3.38, "asymmetry": 0.62, "isotope": "87Rb", "quadrupole_coupling_size_MHz": 10.9, "highest_NQR_line_MHz": 5.79}, "Ag": {"Vzz_1e21_V_per_m2": -16.5, "asymmetry": 0.13}, "Au": {"Vzz_1e21_V_per_m2": -48.3, "asymmetry": 0.14, "Vzz_axis": "towards a neighbouring S", "isotope": "197Au", "quadrupole_coupling_size_MHz": 638, "highest_NQR_line_MHz": 320}, "S": {"Vzz_1e21_V_per_m2": -5.24, "asymmetry": 0.08, "isotope": "33S", "quadrupole_coupling_size_MHz": 8.79, "highest_NQR_line_MHz": 4.4}}}, "structure": {"cell": {"a": 9.888, "b": 6.291, "c": 5.092, "beta": 93.63}, "sites": [["Rb", "2a", 0, 0, 0], ["Ag", "2d", 0, 0.5, 0.5], ["Au", "4f", 0.25, 0.25, 0.5], ["S", "4i", 0.3256, 0, 0.8134]], "relaxed_in": "r²SCAN+rVV10", "starting_structure": "a guess, made by putting other elements into another crystal's structure, and relaxing or resizing it with learned potentials"}, "ground_state": {"method": "r²SCAN+rVV10", "program": "dft", "energy_above_hull_meV_per_atom": 5, "magnetic_order": "none"}, "notes_on_the_results": {"notes": ["Among the atoms of Au, Vzz lies along 2 different directions.", "By Löwdin's projections in the DFT code, Au's d orbitals hold 9.69 electrons, and dxy + dx²−y² − (dxz + dyz)/2 − dz² is +0.24, with z along the axis of Vzz. These counts move charge from anions to cations, so they compare only between sites with like neighbours, and to about 0.03 electron. A positive imbalance makes Vzz more positive, but uneven p orbitals, which aren't counted, often outweigh it.", "The gradient at Au is less sure than the known error says. Those of linear gold(I) were 11 to 38% too small, and those of square-planar gold(III) up to 1.9 mm/s off, most of all where the measured one is near zero."]}, "run_times": {"this_property": ["r²SCAN+rVV10 single point with electric field gradients (6 atoms, 240 k-points): 24 s on 4 vCPUs (Intel Xeon).", "r²SCAN+rVV10 single point (6 atoms, 240 k-points): 22 s on 4 vCPUs (AMD EPYC).", "Together these used 3.1 vCPU-minutes."]}}